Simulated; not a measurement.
{"formula": "Ti2GeC", "space_group": "P6_3/mmc", "property": "sound speeds, the Debye temperature, and rough estimates of the thermal conductivity", "method": {"name": "Christoffel's equation for sound, starting from the crystal as relaxed in LDA", "program": "dft", "run_in": "LDA", "by_quantity": ["Debye temperature, longitudinal speed of sound, transverse speed of sound: LDA, from the elastic constants"], "in_general": "The elastic constants, from strained cells in the ground state's own method, give the speeds and the Debye temperature. Cahill's model gives the conductivity of a glass, and Slack's formula a rough one for the crystal, with no scattering calculated and the anharmonicity guessed from Poisson's ratio. In our test on 51 measured crystals, with r²SCAN's elastic constants, Slack's was typically off by a factor of 2.6, either way. The ground state's own program gives the stresses. Our own scripts fit the elastic constants to them, and apply the published formulas."}, "values": {"longitudinal_sound_speed_of_a_polycrystal_in_km/s": 7.59, "shear_sound_speed_of_a_polycrystal_in_km/s": 4.52, "Debye_mean_of_the_sound_speeds_in_km/s": 5.0, "highest_sound_speed_in_any_direction_in_km/s": 7.77, "lowest_sound_speed_in_any_direction_in_km/s": 4.21, "acoustic_impedance_of_a_polycrystal_in_MRayl": 44.8, "Debye_temperature_from_the_elastic_constants_in_K": 638, "least_lattice_thermal_conductivity_at_300_K_by_Cahill's_model_in_W/(m_K)": 1.33, "lattice_thermal_conductivity_at_300_K_by_Slack's_formula_in_W/(m_K)": null}, "structure": {"cell": {"a": 3.029, "c": 12.766}, "sites": [["Ti", "4f", "1/3", "2/3", 0.5895], ["Ge", "2c", "1/3", "2/3", 0.25], ["C", "2a", 0, 0, 0]], "relaxed_in": "LDA", "starting_structure": "a calculated one from the Materials Project"}, "notes_on_the_results": {"notes": ["Sound, from the elastic constants by the DFT code's LDA: in a polycrystal 7.59 km/s lengthwise and 4.52 in shear, from a bulk modulus of 179 GPa, a shear modulus of 121 GPa and a density of 5.91 g/cm³. Its acoustic impedance is 44.8 MRayl.", "The three waves' speeds in km/s are 7.40, 4.81 and 4.45 along a; 7.43, 4.81 and 4.81 along c. Over all directions they range from 4.21 to 7.77.", "Debye temperature: 638 K, from a mean speed of 5.00 km/s, which is over the single crystal's directions and weights the slowest waves most.", "Cahill's model gives 1.33 W/(m K) at 300 K for the conductivity that its lattice would have as a glass, which is roughly the least that it could have.", "In LDA it is a metal, whose electrons carry and scatter heat, so Slack's estimate is left out."]}, "run_times": {"this_calculation": ["LDA relaxation in a fixed cell for the elastic constants, 4 runs (8 atoms, 2,904 k-points): from 9 s (3 steps) to 88 s (5 steps) on 16 vCPUs, summing to 3.1 min."]}}